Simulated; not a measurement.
{"formula": "Y3AlO6", "space_group": "Cmc2_1", "property": "point defect", "of": {"defect": "Mg on Al's site"}, "method": {"name": "HSE06 supercell at one k-point, with the atoms held where r²SCAN left them after a search in PBEsol, and corrected for its size", "program": "VASP 6.6.1, with our DFT code for the band gap and the permittivities, and pydefect 0.10.1 for the correction", "known_error": "Only two deep acceptors' levels were checked, which were 0.06 and 0.13 eV deeper than measured; it binds localised holes less deeply than our study in r²SCAN, by up to 2 eV in the widest gaps."}, "notes": ["Charges from +1 to −1 were calculated, in a supercell of 80 atoms whose images lie 10.3 Å apart. There, at one mean-value k-point, away from Γ, VASP relaxed twelve defect structures with PBEsol, and then, with r²SCAN, the best at each charge that the defect held. A relaxation stops, often at its first step in the second functional, once it is predicted to gain under 4 meV more in the first or 8 meV in the second, and that gain is counted. One that runs out of steps may have up to 50 meV left. The size correction (after Kumagai and Oba) uses a static permittivity of 12.8 to 13.7 by axis.", "Only the nearest neighbours are listed, so longer bonds may be left out.", "The remaining notes are on the crystal's structure and ground state.", "The gap in r²SCAN is typically 20 to 30% too narrow, by our tests."], "caution": "Some of these results are doubtful; see the notes after them.", "values": {"host_band_gap_eV": 6.08, "stable_charges": [0, -1], "further_charges_may_be_stable": true, "transition_levels": [{"charges": "0/-1", "above_valence_band_eV": 0.75, "below_conduction_band_eV": 5.33}]}, "structure": {"cell": {"a": 8.818, "b": 11.051, "c": 5.355}, "sites": [["Y", "4a", 0, 0.1032, 0], ["Y", "8b", 0.1927, 0.3941, 0.0447], ["Al", "4a", 0, 0.3056, 0.5813], ["O", "4a", 0, 0.2864, 0.2539], ["O", "4a", 0, 0.4548, 0.7065], ["O", "8b", 0.153, 0.238, 0.7453], ["O", "8b", 0.1605, 0.0157, 0.2738]], "relaxed_in": "r²SCAN", "starting_structure": "a calculated one from the Materials Project"}, "ground_state": {"method": "r²SCAN", "program": "our DFT code", "energy_above_hull_meV_per_atom": 15, "magnetic_order": "none"}, "notes_on_the_results": {"notes": ["VASP then ran HSE06 on two of the defect's structures and on the perfect cell, with the atoms held. Those are the states that were stable in r²SCAN or might become so, and the hybrid hasn't tested any other charge. The valence-band top is the perfect cell's highest level, moved by r²SCAN's step from its k-point to the true top, and the gap of 6.1 eV is HSE06's by our DFT code.", "As the Fermi level rises through the gap, the defect's charge goes from 0 to −1. (0/−1) lies 0.75 eV above the valence-band top and 5.33 eV below the conduction-band bottom. No positive state was found to be stable in the gap (but no starting structure put a second hole into the first one's distortion).", "Counting from the valence-band top, the study from r²SCAN's energies, in the same gap, has (0/−1) at 1.10 eV. That study's energy at a charge of 0 isn't plain r²SCAN's, whose self-interaction tends to spread a carrier. The trapped hole's energy is taken from its orbital, as calculated in the same structure without that carrier.", "At a charge of −1, it has 4 O at 1.92 to 1.95 Å, where Al had 4 O at 1.77 Å. At a charge of 0, with one unpaired electron and 89% of the atoms' spin on two O, it has 4 O at 1.91 to 2.03 Å, where Al had 4 O at 1.77 Å.", "With self-interaction taken out, the study in r²SCAN traps a hole 1.10 eV from the valence-band top, at a charge of 0. Methods can differ by half an eV or more on such a carrier, even on one structure.", "HSE06 often makes so wide a gap too narrow, by a few tenths of an eV or, in the widest, by over 2 eV, so levels may lie further from one edge or both than is given, and one just inside the true gap may be missed.", "The remaining notes are on the crystal's structure and ground state.", "Learned potentials relaxed some other structures of this formula and put them higher, and DFT didn't calculate them, so one may still be lower."]}, "run_times": {"this_property": ["Our DFT code, r²SCAN single point (20 atoms, 48 k-points): 19 s on 4 vCPUs (Intel Xeon Platinum 8488C).", "Our DFT code, HSE06 single point with band energies (20 atoms, 36 k-points, bands at 5 k-points): 1.9 min on 16 vCPUs (AMD EPYC).", "Our DFT code, r²SCAN single point with band energies (20 atoms, 90 k-points, bands at 4 k-points): 14 s on 4 vCPUs (AMD EPYC 9R45).", "Our DFT code, r²SCAN DFPT Γ-point phonons, permittivity and Born charges with their ground state (20 atoms, 48 k-points, further k-points of its own for the field's response): 39 s on 16 vCPUs (AMD EPYC).", "pydefect, finite-size charge corrections, 21 runs: 2 to 4 s each on 4 vCPUs, summing to 49 s.", "Its runs, timed or not, include those on the perfect crystal, and the semilocal search for the defect's structures."]}}